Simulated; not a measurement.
{"formula": "TaMo2", "space_group": "P-3m1", "property": "Bader charges", "method": {"name": "r²SCAN, with Bader's analysis of the density", "program": "our DFT code", "known_error": "In our tests on over 100 crystals, our DFT code's and VASP's mean charges of an element differed by 0.01 e in the median, and by about 0.3 e at most, in perchlorates, where our DFT code's match a calculation with all the electrons."}, "notes": ["Sites are numbered by element in the order of the structure's list, and are given only where an element's atoms differ by 0.05 e or more.", "A Bader charge is not an oxidation state: in a salt it's usually smaller, and in an alloy it also counts how the atoms share the space.", "Our own script averages the atoms' charges, and gives any maximum of the density on a bond between two like atoms of a non-metal or metalloid to those atoms.", "Electrons between the atoms, as in an electride, count as an atom's unless the density has a maximum there.", "The values leave out spin–orbit coupling."], "caution": "The crystal's structure or ground state is in some doubt; see the notes after the results.", "values": {"mean_charges_e": {"Ta": 0.59, "Mo": -0.29}, "charges_of_unlike_sites_e": {"Mo1": -0.43, "Mo2": -0.04, "Mo3": -0.36}, "mean_basin_volumes_Å3": {"Ta": 15.2, "Mo": 16.9}}, "structure": {"cell": {"a": 4.519, "c": 5.529}, "sites": [["Ta", "2d", "1/3", "2/3", 0.1647], ["Mo", "1a", 0, 0, 0], ["Mo", "1b", 0, 0, 0.5], ["Mo", "2d", "1/3", "2/3", 0.6629]], "relaxed_in": "r²SCAN", "starting_structure": "a calculated one from the Alexandria database"}, "ground_state": {"method": "r²SCAN", "program": "our DFT code", "energy_above_hull_meV_per_atom": 25, "magnetic_order": "none"}, "notes_on_the_results": {"notes": ["The remaining notes are on the crystal's structure and ground state.", "The crystal lies 25 meV per atom above another structure of this formula, one from OQMD in space group I4/mmm."]}, "run_times": {"this_property": ["Our DFT code, r²SCAN single point with Bader charges (6 atoms, 972 k-points): 50 s on 4 vCPUs (Intel Xeon)."]}}